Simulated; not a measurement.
{"material": "amorphous Si₄O₅N₂", "defect": "As in place of Si", "method": "These results are calculated by density functional theory, in the hybrid HSE06 unless a key names another functional. The film is modelled by 6 periodic cells, with no surface, which were chosen from 32 for a low energy, a wide gap and few dangling bonds. First learned NEP potentials quenched them from the melt at about 4 K/ps and a chosen density, with springs against gas molecules, and the learned PET-MAD-S 1.6 annealed those. r²SCAN then aged each by keeping whichever of over 100 local disturbances lowered it, and r²SCAN+rVV10 relaxed it to zero stress. Plain r²SCAN then relaxed its atoms once more. Each site is a random Si atom of a cell. The film only relaxes about the defect, and isn't melted or annealed with it, so an impurity that was there during growth may be bonded otherwise. Our plane-wave PAW DFT code relaxed each charge at fixed volume and spin, first in r²SCAN (500 eV) from distorted starts and from the neighbouring charges' structures, and then in HSE06 (450 eV) from the best of those, at the k-point (¼, ¼, ¼), with Γ too for the band edges. Spin–orbit coupling and zero-point motion are left out. Charged cells have Kumagai and Oba's correction, and vertical levels that of Gake et al., both in our own code, with the film's dielectric constants from perturbation theory in r²SCAN, at Γ in one to three of its cells.", "known_error": "In our tests, mostly on vacancies, H and main-group guests in oxides and nitrides, a site's thermodynamic level in HSE06 moved by 0.05 eV in VASP at the same structures (root mean square), by 0.2 in a cell four times as large, and by 0.2 with 60% more starts, which moved a mean of six sites by 0.1. Most hardly moved, and a few by 1 eV or more. Those starts moved HSE06's vertical levels by 0.4 eV, and formation energies in both HSE06 and r²SCAN by 0.2, apart from two sites in Si₃N₄. Where we compared them, HSE06's gaps of such cells lay from about 1.5 eV under measured ones (SiO₂ and AlN) to about 1 over (Nb₂O₅), so whether a level near an edge is in a real film's gap isn't settled.", "check_against_measurements": "We found no measured level of an identified defect in an amorphous nitride. In HSE06, eleven vertical levels in amorphous oxides were 0.9 eV from measured absorption, photoemission and detrapping energies (root mean square), which misses our bar of 0.6, though an absorption also has the attraction that these leave out. The error in a change was 1.2 eV, against 2.1 for predicting none. HSE06's thermodynamic levels in two silicate glasses failed against redox potentials in melts: under 80% of pairs were in order, and changes were worse than predicting none. A melt compensates each charge and these cells don't, and the errors follow the defect's charge, by about 1 eV for each unit.", "warnings": ["Some of these results are doubtful; see the notes after them."], "definitions": "A level is the Fermi level at which two relaxed charges are equal in energy, whatever barrier lies between them. A vertical level keeps the atoms of its first charge, and has no attraction between electron and hole. Each method's edges are its own highest filled and lowest empty levels of the same cell with nothing added. They can be tail states, and they and the film's own traps can lie on the miscoordinated atoms that a fast quench leaves. U is the level at which a charge gains an electron less that at which it loses one. It is given only at sites where every carrier is on or beside the defect, and the spin on the As changes in both steps with no bond between anions made or broken, so its mean needn't be the difference of the mean levels. A carrier counts as spread if under about half of it lies in a sphere of 15 atoms' volume. So small a cell can't hold a shallow, hydrogen-like state. A state with no unpaired electron is spin-restricted. Each method has its own state of each charge, which is the lowest that it found, except that one with a spread carrier has to be 0.7 eV lower to count, and one with a carrier trapped elsewhere 0.5 eV. Charges that weren't tried can be lower, as the film itself can trap further carriers. A bond is any contact within 0.45 Å of the covalent radii's sum that no third atom bridges at over 80°. Formation energies have the Fermi level at the method's own valence edge, and exchange atoms with black As and Si. They leave out what the glass itself gained, where undoing the defect shows a gain. If the As held all the change, its formal valence would be the charge plus 4. An atom's spin or share is that in its Voronoi cell.", "charges_tried": ["+1", "0", "−1"], "site": "2 of 6", "place_angstrom": [6.72, -0.16, 4.16], "bonds_of_the_Si_that_was_there_in_r2scan": "O at 1.60, O at 1.61, O at 1.61, N at 1.71 Å", "the_host_cells_atoms_by_number_of_bonds_in_r2scan": {"N": {"3": 20}, "O": {"2": 50}, "Si": {"4": 40}}, "structure_before_relaxing_made_from_the_r2scan_host": {"lattice_angstrom": [[11.634, -0.256, 0.171], [-0.246, 10.845, -0.217], [0.17, -0.221, 11.274]], "positions_angstrom": {"N1": [8.32, 10.47, 7.7], "N2": [6.98, 2.44, 10.48], "N3": [9.08, 9.71, 2.35], "N4": [3.96, 1.21, 9.97], "N5": [8.33, 8.08, 0.65], "N6": [2.62, 1.89, 1.25], "N7": [1.81, 10.09, 5.14], "N8": [1.41, 1.36, 3.61], "N9": [5.89, -0.08, 9.21], "N10": [10.74, 10.32, 4.77], "N11": [5.42, 3.19, 5.36], "N12": [10.48, 3.26, 8.0], "N13": [1.07, 9.55, 2.85], "N14": [8.21, -0.28, 4.99], "N15": [11.22, 9.08, 0.45], "N16": [10.86, 7.43, 2.22], "N17": [5.6, 4.95, 9.58], "N18": [10.18, 1.37, 3.58], "N19": [5.34, 3.08, 8.09], "N20": [-0.11, 7.8, 4.72], "O21": [5.24, 10.31, 4.9], "O22": [11.15, 0.43, 7.83], "O23": [4.52, 2.61, 2.85], "O24": [7.87, 3.74, 8.15], "O25": [1.38, 0.36, 10.49], "O26": [5.9, 7.86, 4.61], "O27": [11.75, 2.07, 5.91], "O28": [9.12, 4.36, 5.88], "O29": [1.71, 5.86, 5.17], "O30": [5.25, 1.02, 0.85], "O31": [6.88, 5.55, 5.53], "O32": [10.81, 0.75, 0.96], "O33": [8.95, 2.41, 1.3], "O34": [11.31, 6.09, 7.1], "O35": [4.63, 5.37, 6.89], "O36": [10.32, 8.5, 7.99], "O37": [0.43, 4.8, 9.52], "O38": [9.09, 1.88, 6.39], "O39": [10.16, 10.27, 9.82], "O40": [7.41, 8.49, 9.22], "O41": [11.44, 5.17, 3.67], "O42": [3.54, 6.33, 0.11], "O43": [1.93, 2.99, 10.53], "O44": [6.6, 1.35, 3.65], "O45": [4.68, 5.6, 4.21], "O46": [3.8, 8.44, 5.98], "O47": [1.3, 2.67, 8.06], "O48": [5.39, 4.92, 1.01], "O49": [9.62, 3.59, 10.44], "O50": [6.78, 3.88, 3.09], "O51": [9.83, 5.87, 9.06], "O52": [6.67, 6.44, 2.63], "O53": [2.02, 3.88, 3.31], "O54": [6.73, 1.18, 6.71], "O55": [2.93, 9.96, 7.92], "O56": [6.09, 7.11, 11.06], "O57": [4.26, 7.54, 2.4], "O58": [2.06, 6.27, 2.49], "O59": [3.76, 0.11, 2.95], "O60": [8.78, 6.82, 6.79], "O61": [7.9, 4.72, 0.89], "O62": [6.95, 9.66, 11.48], "O63": [6.14, 9.01, 7.02], "O64": [4.24, 1.04, 7.07], "O65": [9.13, 6.36, 4.19], "O66": [6.45, 9.67, 2.68], "O67": [0.09, 3.08, 1.82], "O68": [2.95, 4.62, 8.71], "O69": [2.01, 8.18, 0.84], "O70": [1.51, 8.06, 6.86], "Si71": [2.51, 9.27, 6.49], "Si72": [5.29, 8.89, 5.67], "Si73": [1.54, 2.6, 2.43], "Si74": [11.56, 1.11, 4.63], "Si75": [0.34, 9.4, 4.43], "Si76": [10.49, 4.37, 9.31], "Si77": [3.0, 7.06, 1.46], "Si78": [7.26, 8.17, 10.78], "Si79": [9.61, -0.23, 3.99], "Si80": [10.37, 1.9, 1.97], "Si81": [0.77, 6.97, 5.93], "Si82": [4.51, 4.57, 8.3], "Si83": [0.61, 8.67, 1.5], "Si84": [8.27, 3.31, 0.14], "Si85": [5.83, 2.75, 3.75], "Si86": [5.39, 4.93, 5.53], "Si87": [6.72, 4.99, 1.93], "Si88": [8.46, 5.8, 5.57], "Si89": [2.5, 1.51, 10.84], "Si90": [2.34, -0.09, 3.72], "Si91": [1.65, 3.8, 9.18], "Si92": [5.25, 5.72, 11.05], "Si93": [8.2, 0.55, 6.51], "Si94": [1.43, 5.33, 3.64], "Si95": [11.58, -0.48, 11.16], "Si96": [4.25, 0.28, 8.54], "Si97": [6.59, 3.53, 9.15], "Si98": [11.54, 2.0, 7.51], "Si99": [5.68, 1.1, 10.53], "Si100": [7.59, 9.44, 1.58], "Si101": [9.94, 10.1, 8.23], "Si102": [10.06, 6.89, 7.78], "Si103": [6.86, 9.72, 8.29], "Si104": [9.06, 3.33, 7.1], "Si105": [5.33, 6.9, 3.45], "Si106": [5.42, 2.12, 6.72], "Si107": [4.08, 1.36, 1.93], "Si108": [10.67, 6.61, 3.7], "Si109": [9.84, 8.48, 1.32], "As110": [6.72, -0.16, 4.16]}}, "gap_in_hse06_ev": 5.33, "gap_in_r2scan_ev": 4.35, "levels": [{"charges": "+1/0", "above_valence_edge_in_hse06_ev": 2.68, "below_conduction_edge_in_hse06_ev": 2.64, "above_valence_edge_in_r2scan_ev": 1.88}, {"charges": "0/−1", "above_valence_edge_in_hse06_ev": 1.42, "below_conduction_edge_in_hse06_ev": 3.91, "above_valence_edge_in_r2scan_ev": 0.81}, {"charges": "+1/−1", "above_valence_edge_in_hse06_ev": 2.05, "below_conduction_edge_in_hse06_ev": 3.27, "above_valence_edge_in_r2scan_ev": 1.35}], "vertical_levels": [{"from_charge": "+1", "to_charge": "0", "above_valence_edge_in_hse06_ev": 5.08, "below_conduction_edge_in_hse06_ev": 0.24}, {"from_charge": "0", "to_charge": "+1", "above_valence_edge_in_hse06_ev": -0.23, "below_conduction_edge_in_hse06_ev": 5.55, "notes_on_hse06": ["Here it lies within the valence band."]}, {"from_charge": "0", "to_charge": "−1", "above_valence_edge_in_hse06_ev": 3.89, "below_conduction_edge_in_hse06_ev": 1.44}], "u_by_charge_in_hse06_ev": {"0": -1.27}, "states_in_hse06": [{"charge": "+1", "unpaired_electrons": 0, "lowest_of_the_charges_tried_at_fermi_levels": "below 2.05 eV", "formation_energy_in_r2scan_ev": 5.08, "correction_included_in_hse06_ev": 0.43, "bonds_of_the_added_As": "O at 1.67, O at 1.67, O at 1.68, N at 1.74 Å", "unpaired_electrons_tried_in_either_method": [0], "starts": {"HSE06": 1, "r²SCAN": 7}, "largest_force_ev_per_angstrom": 0.011}, {"charge": "0", "unpaired_electrons": 1, "carriers": "on or beside the defect", "formation_energy_in_r2scan_ev": 6.96, "bonds_of_the_added_As": "O at 1.72, O at 1.77, N at 1.82, O at 1.87 Å", "atoms_with_most_spin": [{"atom": "As110", "spin": 0.39}, {"atom": "O66", "spin": 0.26, "from_the_added_atom_angstrom": 1.9, "bonds": "Si at 1.61, As at 1.87 Å"}, {"atom": "O44", "spin": 0.19, "from_the_added_atom_angstrom": 1.8, "bonds": "Si at 1.60, As at 1.77 Å"}], "unpaired_electrons_tried_in_either_method": [1], "starts": {"HSE06": 1, "r²SCAN": 10}, "largest_force_ev_per_angstrom": 0.02, "relaxed_positions_of_atoms_that_moved_over_0.15_angstrom": {"O23": [4.59, 2.48, 2.92], "O26": [5.86, 7.79, 4.74], "O44": [6.85, 1.62, 4.05], "O66": [6.48, 9.08, 2.77], "Si100": [7.6, 9.22, 1.62], "As110": [6.76, -0.15, 3.92]}}, {"charge": "−1", "unpaired_electrons": 0, "carriers": "on or beside the defect", "lowest_of_the_charges_tried_at_fermi_levels": "above 2.05 eV", "formation_energy_in_r2scan_ev": 7.77, "correction_included_in_hse06_ev": 0.25, "bonds_of_the_added_As": "O at 1.74, O at 1.75, N at 1.85 Å", "unpaired_electrons_tried_in_either_method": [0, 2], "starts": {"HSE06": 1, "r²SCAN": 17}, "largest_force_ev_per_angstrom": 0.015, "relaxed_positions_of_atoms_that_moved_over_0.15_angstrom": {"N3": [9.0, 9.53, 2.45], "N11": [5.25, 3.35, 5.42], "O23": [4.52, 2.43, 2.98], "O26": [5.97, 7.73, 4.88], "O35": [4.63, 5.52, 6.93], "O40": [7.4, 8.64, 9.3], "O44": [6.75, 1.65, 4.25], "O45": [4.8, 5.75, 4.16], "O46": [3.86, 8.59, 6.0], "O52": [6.81, 6.3, 2.68], "O59": [3.7, 0.01, 2.85], "O62": [6.91, 9.56, 11.73], "O63": [6.14, 9.17, 7.06], "O66": [6.35, 8.59, 2.74], "Si85": [5.77, 2.85, 3.89], "Si86": [5.36, 5.1, 5.52], "Si100": [7.49, 9.08, 1.77], "Si105": [5.58, 7.15, 3.37], "As110": [6.79, -0.04, 3.87]}}], "notes_on_the_results": {"warnings": ["HSE06 often shares a hole between two O in silica, as at five of our six sites of Al there, where spin resonance finds it on one."]}}